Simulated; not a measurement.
{"formula": "Mn3Co4As", "space_group": "I4/mmm", "property": "magnetocrystalline anisotropy and orbital moments", "method": {"name": "r²SCAN with spin–orbit coupling, in the projected form, by second variation, summed by tetrahedra, without the spins' canting", "program": "dft", "known_error": "On 20 ferromagnetic metals in our tests, given their measured structures and orders, it had the measured easy direction for 16 and the anisotropy constant within a factor of two for 10, but another order can reverse its sign. r²SCAN has no unique form for spins that can tilt. On 60 random magnets with small cells, in the DFT code but with smearing, older PAW data and coarser k-meshes, the spin–orbit part in its multicollinear form, which we trust less, differed from the projected form's by a median of 21%, and had the other sign for 6."}, "notes": ["These values belong to the calculated collinear order, which may well not be the real one, and another order would have others.", "The anisotropy is for 0 K, and includes the dipolar energy. We haven't tested the orbital moments against measurements.", "An element's sites are numbered as they come in the structure.", "The remaining notes are on the crystal's structure and ground state.", "r²SCAN puts the magnetic metals Cr, Fe and Co too low in energy beside many of their compounds, so one that has been made can seem unstable, most of all where that element is among its competing phases.", "r²SCAN can give a metal moments that are too large, or that the real one lacks, and can choose the wrong order.", "r²SCAN's large moments on Mn made several metals' volumes over 5% too large in our tests."], "caution": "Some of these results are doubtful; see the notes after them.", "structure": {"cell": {"a": 4.03, "c": 11.442}, "sites": [["Mn", "2a", 0, 0, 0], ["Mn", "4e", 0, 0, 0.2509], ["Co", "8g", 0, 0.5, 0.1235], ["As", "2b", 0, 0, 0.5]], "relaxed_in": "r²SCAN", "starting_structure": "a guess, made by putting other elements into another crystal's structure, and relaxing or resizing it with learned potentials"}, "values": {"anisotropy_constant_MJ_per_m3": -0.049, "anisotropy_energy_meV_per_magnetic_atom": -0.004, "easy_plane_at_right_angles_to": "c", "direction_is_clear_of_the_k_point_error": true, "field_that_turns_it_out_of_the_plane_T": 0.07, "spin_magnetisation_T": 1.76, "orbital_moments_μB": {"spins along c": {"Mn1": 0.017, "Mn2": 0.014, "Co": 0.027}, "spins along a": {"Mn1": 0.016, "Mn2": 0.014, "Co": 0.028}}}, "ground_state": {"method": "r²SCAN", "program": "dft", "energy_above_hull_meV_per_atom": 33, "magnetic_order": "ferromagnetic"}, "notes_on_the_results": {"notes": ["Spin–orbit coupling is added to the collinear state by second variation. In r²SCAN the spin moments within atomic spheres are Mn1 3.14, Mn2 3.27, Co 1.19 μB. The magnetic atoms are taken to be those of Mn1, Mn2 and Co.", "The spins lie in the plane at right angles to c. Along c they cost 0.0040 meV per magnetic atom more, so K = −0.049 MJ/m³, to within about 0.005 from the k-points and how they are summed.", "In meV per magnetic atom, the energy along a less that along c is made of −0.0006 from spin–orbit coupling in second variation with smearing, +0.0002 from removing the smearing and −0.0037 from the dipolar fields between the atoms (without a sample's shape). Half the change in each element's spin–orbit energy is Mn +0.0012, Co −0.0042, As +0.0019. That splits what two elements cause together equally between them, and would add up to the first part if second order were exact.", "Orbital moments are means over a site's atoms, projected on orthogonalised (Löwdin) atomic orbitals, in second variation, and positive where parallel to the atom's spin.", "As a magnet it has no easy axis, and so no magnetic hardness.", "The elements' parts nearly cancel, so second variation may be far off a self-consistent result.", "The dipolar part is summed over the spin density of the run without spin–orbit coupling. It leaves out each atom's field on itself, taking an atom to be all the points that lie nearest to it. With touching spheres as the atoms, it would be −0.0039 meV per magnetic atom, in place of −0.0037.", "In its projected form, r²SCAN sees the spin density only along the direction that is being tested, so a tilt of the spins away from that direction has no exchange field. Symmetry lets the spins cant when they lie along some of these directions. The projected form leaves out the energy of that canting, which can exceed the whole anisotropy, and reverse its sign.", "By the DFT code's own check, second variation's spin–orbit part may be off even in sign, through terms of higher order in the coupling or too coarse a k-mesh.", "The finest k-mesh has 4,096 points. The directions' energies are summed on it by tetrahedra, which have no smearing but converge more slowly with the k-mesh. The density, the spin and orbital moments and the elements' shares have a Gaussian smearing of 0.1 eV. The PAW data and the cutoff, of 561 eV, are the defaults of the DFT code."]}, "run_times": {"this_property": ["r²SCAN single point (8 atoms, 512 k-points, spin-polarised): 33 s on 4 vCPUs (Intel Xeon).", "NumPy and SciPy, dipolar sum over the spin density: 5 s on 4 vCPUs (Intel Xeon).", "r²SCAN single point with force-theorem magnetic anisotropy, continued from the converged state, 2 runs (8 atoms, 512 k-points, spin-polarised): 1.8 min and 6.8 min (4,096-point k-mesh for the non-self-consistent bands) on 4 vCPUs (Intel Xeon).", "Together these used 37 vCPU-minutes."]}}